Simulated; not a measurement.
{"formula": "BaPt5Si12", "space_group": "C2/m", "property": "orbital make-up of the electronic states", "method": {"name": "r²SCAN, with Löwdin's projections of the states", "program": "our DFT code", "known_error": "In our tests on 61 crystals, our DFT code and VASP agreed within 0.05 eV on a centre and 1 point on a share nine times in ten, but another choice of orbitals often changes a share by 10 to 60% of itself, and typically moves a centre by 0.1 eV, or by 0.3 for an early metal's d and 0.7 for a metal's p."}, "notes": ["Our DFT code projects the states on free atoms' orbitals, made orthogonal by Löwdin's method, and our own script averages over energy, so counts and shares are approximate.", "A shell's centre is the mean energy of the middle 80% of its filled states, over all its element's atoms, and its marks are the means around their 10% and 90% points. Its count includes its share of the bonds, so a formally empty shell has one too.", "Energies are from the Fermi level, and states are counted down to −12 eV, or −17 for Ba 5p and Si 3p. A shell may have gaps between its marks, so its centre is a mean and needn't be a level. Weight in a distant band can pull a mark far out, and the centre too.", "Densities of states are of both spins, and are converged to about 5%, except beside narrow peaks and in dips. Those at the Fermi level are averaged over about 0.1 eV, so beside a steep edge they take in its tail.", "The rest of the states lies in shells that aren't named, such as most elements' outer s, or in no orbital, as between the atoms. Most metals' empty p shells aren't projected on, so their neighbours' counts and shares take in part of that weight.", "The empty d shell of Ba is projected on for the shares, and not for the counts.", "The d shell of Ba is wide enough to take in part of the neighbours' states, so its weight at the Fermi level can be too high.", "These states are calculated without spin–orbit coupling, which would split Ba 5p and Pt 5d."], "structure": {"cell": {"a": 6.139, "b": 32.56, "c": 6.123, "beta": 90.14}, "sites": [["Ba", "4g", 0, 0.1249, 0], ["Pt", "2a", 0, 0, 0], ["Pt", "2d", 0, 0.5, 0.5], ["Pt", "4g", 0, 0.296, 0], ["Pt", "4g", 0, 0.4241, 0], ["Pt", "4h", 0, 0.0755, 0.5], ["Pt", "4h", 0, 0.2027, 0.5], ["Si", "8j", 0.0016, 0.3613, 0.2186], ["Si", "8j", 0.1366, 0.2211, 0.866], ["Si", "8j", 0.1378, 0.283, 0.6305], ["Si", "8j", 0.2185, 0.1383, 0.5007], ["Si", "8j", 0.2478, 0.46, 0.2517], ["Si", "8j", 0.2482, 0.46, 0.7487]], "relaxed_in": "r²SCAN", "starting_structure": "a calculated one from the Materials Project"}, "values": {"filled_shells": {"Ba 5p": {"electrons_per_atom": 5.9, "centre_eV": -13.47, "lower_mark_eV": -13.7, "upper_mark_eV": -10.9}, "Pt 5d": {"electrons_per_atom": 8.9, "centre_eV": -4.88, "lower_mark_eV": -7.2, "upper_mark_eV": -2.6}, "Si 3p": {"electrons_per_atom": 2.8, "centre_eV": -4.31, "lower_mark_eV": -9.3, "upper_mark_eV": -0.9}}, "states_at_the_fermi_level_per_eV_per_atom": 0.17, "mean_states_per_eV_per_atom_in_ranges_from_the_fermi_level": {"−1.5 to 0 eV": 0.36, "−0.3 to 0 eV": 0.21, "0 to 0.3 eV": 0.16, "0 to 1.5 eV": 0.2}, "shares_at_the_fermi_level_percent": {"Si 3p": 57, "Pt 5d": 16, "Ba 5d": 8, "the rest": 19}, "states_at_the_fermi_level_per_eV_per_atom_of_its_element": {"Ba 5d": 0.24, "Pt 5d": 0.095, "Si 3p": 0.15}}, "ground_state": {"method": "r²SCAN", "program": "our DFT code", "energy_above_hull_meV_per_atom": 9, "magnetic_order": "none"}, "notes_on_the_results": {"notes": ["Within 1.5 eV of the Fermi level the density of states, per eV and atom and averaged over about 0.1 eV, is highest (0.50) at −1.40 eV. Within 1.5 eV of the Fermi level it is lowest (0.12) at +0.40 eV."]}, "run_times": {"this_property": ["Our DFT code, r²SCAN single point with density of states, 2 runs (36 atoms, 6×6×6 k-mesh, 11×11×11 k-mesh for the density of states): 9.0 to 12 min each on 16 vCPUs (Intel Xeon).", "Of these, the runs added for the analysis of the shells (methods run: r²SCAN) used 2.4 vCPU-hours.", "Of these, the runs added for the analysis of the Fermi level (methods run: r²SCAN) used 3.1 vCPU-hours.", "A calculation may also rest on runs that weren't added for it."]}}